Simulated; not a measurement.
{"formula": "Sb4O5F2", "space_group": "P2_1/c", "property": "refractive index and optical absorption", "method": {"name": "r²SCAN+rVV10 by independent particles, moved to HSE06's gap, without excitons, local fields, phonons or spin–orbit coupling", "program": "dft", "known_error": "In our tests on 54 crystals with direct gaps over 1.2 eV, it missed the refractive index measured below the gap by 3% on average, while Abbe numbers were about a quarter too high, and absorption near the edge was often only half the measured."}, "notes": ["Local fields would lower the index and the absorption most for light polarised perpendicular to its layers. In our tests on four layered semiconductors, that index less the one within the layers was 0.2 to 0.6 too high, so a large birefringence may be half the real one, and a small one many times too small or of the wrong sign. If p, d or f levels of Sb form a band edge, spin–orbit coupling mixes them, which can brighten a weak or forbidden transition, though not one that parity forbids, and can shrink the spread between polarisations.", "The onsets share the error of HSE06's gap. In our tests on 31 oxides and halides of Zn, Cd, Ga, In, Ge, Sn or Sb, HSE06's gap was nearly always narrower than the measured one, by 0.55 eV on average.", "The remaining notes are on the crystal's structure and ground state.", "The gap in r²SCAN+rVV10 is typically 20 to 30% too narrow, by our tests."], "caution": "Some of these results are doubtful; see the notes after them.", "values": {"refractive_index_at_long_wavelengths": 2.0, "electronic_permittivity": 4.0, "refractive_index_at_589_nm": 2.07, "refractive_index_at_589_nm_by_polarisation": {"at 32° from a": 2.03, "along b": 2.03, "at 37° from c": 2.15}, "birefringence_at_long_wavelengths": 0.102, "birefringence_at_589_nm": 0.12, "abbe_number": 21, "onset_of_direct_absorption_at_1_per_μm_eV": 4.29, "onset_above_band_gap_eV": 0.43, "onset_of_direct_absorption_at_10_per_μm_eV": 4.59, "direct_absorption_at_589_nm_per_μm": 0, "efficiency_of_an_ideal_solar_cell_0.5_μm_thick_by_direct_absorption_percent": 0.0}, "structure": {"cell": {"a": 5.739, "b": 5.067, "c": 13.383, "beta": 95.21}, "sites": [["Sb", "4e", 0.1976, 0.2244, 0.5555], ["Sb", "4e", 0.2431, 0.5843, 0.7981], ["O", "2a", 0, 0, 0], ["O", "4e", 0.0706, 0.0157, 0.4164], ["O", "4e", 0.0987, 0.1795, 0.2051], ["F", "4e", 0.457, 0.212, 0.3616]], "relaxed_in": "r²SCAN+rVV10", "starting_structure": "a calculated one from the Materials Project"}, "ground_state": {"method": "r²SCAN+rVV10", "program": "dft", "energy_above_hull_meV_per_atom": 45, "magnetic_order": "none"}, "notes_on_the_results": {"notes": ["Every transition is moved up by 0.69 eV, which makes the least direct gap 4.25 eV, as in HSE06. The band gap in HSE06 is 3.86 eV, and without phonons nothing is absorbed between the two.", "The transition across r²SCAN+rVV10's least direct gap, at Γ, is weak: its Kane energy 2|p|²/m is 0.53 eV, as a mean over polarisations. The first transition at that point whose mean Kane energy is 1 eV or more lies 0.06 eV higher.", "Some polarisation reaches 1 per μm at 4.25 eV, and at 4.56 eV all of them do, a spread of 0.31 eV. The first polarisation lies along b and the last at 17° from c, 90° apart.", "Up to 11 eV, the mean ε₂, smoothed by 0.1 eV, has peaks of 4.5 at 5.0 eV, 5.0 at 5.9 eV and 5.0 at 7.4 eV.", "Spin–orbit coupling, which is left out, narrows the least direct gap by 0.10 eV, and may move the onsets by as much.", "The remaining notes are on the crystal's structure and ground state.", "Another structure of this formula, one from the Materials Project in space group Pnma, whose strongest bonds, judged by their lengths, form chains, lies 16 meV per atom below the crystal."]}, "run_times": {"this_property": ["HSE06 single point with band energies (22 atoms, 18 k-points, bands at 9 k-points): 17 s on 16 vCPUs (AMD EPYC).", "r²SCAN+rVV10 single point with independent-particle optics (22 atoms, 50 k-points, 182 bands, k·p interpolation between the k-points): 29 s on 16 vCPUs (AMD EPYC).", "r²SCAN+rVV10 single point with independent-particle optics (22 atoms, 50 k-points, 1 k-point for the optics, 43 empty bands): 23 s on 16 vCPUs (AMD EPYC).", "Together these used 18 vCPU-minutes."]}}